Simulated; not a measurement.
{"formula": "Co3O4", "space_group": "Fd-3m", "property": "refractive index and optical absorption", "method": {"name": "r²SCAN+U by independent particles, moved to HSE06's gap, without excitons, local fields, phonons or spin–orbit coupling", "program": "dft", "known_error": "We have no test on magnets, and in our tests on 54 other crystals with direct gaps over 1.2 eV, it missed the refractive index measured below the gap by 3% on average."}, "notes": ["In a magnet one shift for all transitions is crude, and those within an ion's own shell, which colour many such crystals, are missing. Its magnetic order, with its orbitals, has less symmetry than the given structure, and so adds to any difference between polarisations. Domains, or warmth, would average that part out.", "The onsets share the error of HSE06's gap. In our tests on 44 magnetic insulators of 3d metals, HSE06 missed the measured gap, mostly an edge of absorption, by 0.7 eV on average, and was usually too wide.", "The remaining notes are on the crystal's structure and ground state.", "In our tests on oxides, the gap in r²SCAN with a U missed measured ones by 0.5 eV on average, and was about as often too wide as too narrow.", "r²SCAN+U can choose the wrong magnetic order, or give one to a crystal that really has none."], "caution": "Some of these results are doubtful; see the notes after them.", "values": {"refractive_index_at_long_wavelengths": 2.41, "electronic_permittivity": 5.79, "refractive_index_at_589_nm": 2.55, "abbe_number": 12, "onset_of_direct_absorption_at_1_per_μm_eV": 3.47, "onset_above_band_gap_eV": 0.07, "onset_of_direct_absorption_at_10_per_μm_eV": 3.56, "direct_absorption_at_589_nm_per_μm": 0, "efficiency_of_an_ideal_solar_cell_0.5_μm_thick_by_direct_absorption_percent": 1.4}, "structure": {"origin_choice": 2, "cell": {"a": 8.084}, "sites": [["Co", "8a", 0.125, 0.125, 0.125], ["Co", "16d", 0.5, 0.5, 0.5], ["O", "32e", 0.2639, 0.2639, 0.2639]], "relaxed_in": "r²SCAN+U (U = 2.3 eV on Co)", "starting_structure": "a measured one from the Crystallography Open Database"}, "ground_state": {"method": "r²SCAN+U", "program": "dft", "energy_above_hull_meV_per_atom": 0, "magnetic_order": "antiferromagnetic"}, "notes_on_the_results": {"notes": ["Every transition is moved up by 0.99 eV, which makes the least direct gap 3.47 eV, as in HSE06. The band gap in HSE06 is 3.39 eV, and without phonons nothing is absorbed between the two.", "The transition across r²SCAN+U's least direct gap is weak: its Kane energy 2|p|²/m is 0.18 eV, as a mean over polarisations. Several states lie at each end, and the Kane energy is summed over those at one end. The first transition at that point whose mean Kane energy is 1 eV or more lies 1.81 eV higher. But absorption is strong just above that gap, so the transition across the least direct gap doesn't describe the edge.", "The polarisations' onsets lie close together: their spread, from where one reaches 1 per μm to where all do, is 0.01 eV.", "Up to 10 eV, the mean ε₂, smoothed, has peaks of 7.0 at 4.0 eV, 8.2 at 4.6 eV, 7.3 at 6.9 eV and 2.8 at 9.5 eV.", "The order of its spins splits polarisations that the given structure makes alike, so the spread of the onsets is unsure, and the birefringence may owe something to that order."]}, "run_times": {"this_property": ["HSE06 single point with band energies (28 atoms, 32 k-points, bands at 1 k-point, spin-polarised): 2.6 min on 16 vCPUs (AMD EPYC).", "r²SCAN+U single point with independent-particle optics, 2 runs (28 atoms, 256 k-points, spin-polarised): 72 s (1 k-point for the optics, 97 empty bands) and 36 min (126 empty bands) on 16 vCPUs (AMD EPYC).", "Together these used 11 vCPU-hours."]}}